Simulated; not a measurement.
{"formula": "NaSbF6", "space_group": "Fm-3m", "property": "surface energy and band edges", "of": {"face": "(1 1 0)", "termination": "2 F, with NaSbF2 at 1.34 Å beneath it as cut"}, "method": {"name": "r²SCAN on a slab, with HSE06 for the band edges that are marked so", "program": "dft", "known_error": "In our tests on ten faces, ionisation energies were on average 0.4 eV off in HSE06 and 0.8 in r²SCAN, and up to 1.1 and 1.7 too low (MgO), and seven faces' affinities 0.3 and 0.4 eV off on average, and up to 0.9 and 1.2; the surface energy is untested."}, "notes": ["The band edges are the crystal's own, and leave out the face's states in the gap.", "The cut breaks 8.2 Na–F (2.27 Å) bonds per nm², for the two new faces together.", "The slab is bare and stoichiometric. A learned potential (PET-OMat) chose its cut and starting positions, from which r²SCAN relaxed it, with its middle held. A reconstruction may have been missed.", "The values leave out spin–orbit coupling.", "The remaining notes are on the crystal's structure and ground state.", "A real form can lie above another if it is made at high pressure or temperature. DFT can also misrank two forms, as r²SCAN puts rutile above anatase, and hcp Co above bcc.", "The gap of a halide in r²SCAN is typically 25 to 35% too narrow, by our tests."], "caution": "Some of these results are doubtful; see the notes after them.", "values": {"surface_energy_J_per_m2": 0.21, "ionisation_energy_eV": 10.53, "electron_affinity_eV": 4.27, "ionisation_energy_hse06_eV": 11.73, "electron_affinity_hse06_eV": 4.02, "gap_at_face_eV": 5.56, "filled_surface_states_above_valence_top_eV": 0.7, "tensile_surface_stress_averaged_over_directions_N_per_m": 0.1, "outer_atoms_move_out_from_slab_middle_A": {"F": 0.01}}, "structure": {"cell": {"a": 8.315}, "sites": [["Na", "4a", 0, 0, 0], ["Sb", "4b", 0.5, 0.5, 0.5], ["F", "24e", 0.2726, 0, 0]], "relaxed_in": "r²SCAN", "starting_structure": "a calculated one from the Materials Project", "slab": {"atoms": 48, "thickness_A": 17.6, "surface_cell": {"a": 5.88, "b": 8.32, "gamma": 90.0}}}, "ground_state": {"method": "r²SCAN", "program": "dft", "energy_above_hull_meV_per_atom": 7, "magnetic_order": "none"}, "notes_on_the_results": {"notes": ["The gap is wider than any in our tests, so the band edges may be off by more than in those.", "The remaining notes are on the crystal's structure and ground state.", "The crystal lies 7 meV per atom above another structure of this formula, one built by analogy with a form of NaBiF₆, in space group R-3."]}, "run_times": {"this_property": ["The learned potential PET-OMat, first guess at the structure, which DFT may not use (8 atoms): 8 s on 4 vCPUs (Intel Xeon).", "The learned potential PET-OMat, screening and relaxations of candidate slabs, 3 runs (at most 128 atoms): from 68 s (1 face) to 6.2 min (7 faces) on 16 vCPUs, summing to 9.4 min.", "r²SCAN relaxation in a fixed cell, 2 runs (cell with vacuum): 24 s (24 atoms, 9 k-points, 5 steps) and 30 s (32 atoms, 6 k-points, 4 steps) on 4 vCPUs (Intel Xeon).", "r²SCAN relaxation in a fixed cell, 4 runs (cell with vacuum): from 13 s (40 atoms, 9 k-points, 4 steps) to 41 s (48 atoms, 6 k-points, 7 steps) on 16 vCPUs, summing to 1.9 min.", "r²SCAN single point, 8 runs: from 6 s (8 atoms, 96 k-points) to 38 s (32 atoms, 12 k-points, cell with vacuum) on 4 vCPUs, summing to 2.8 min.", "r²SCAN single point, 4 runs (cell with vacuum): from 12 s (48 atoms, 8 k-points) to 34 s (80 atoms, 8 k-points) on 16 vCPUs (AMD EPYC), summing to 77 s.", "r²SCAN single point with band energies, 3 runs (cell with vacuum): from 14 s (40 atoms, 16 k-points, bands at 17 k-points) to 63 s (80 atoms, 8 k-points, bands at 18 k-points) on 16 vCPUs (AMD EPYC), summing to 1.9 min.", "r²SCAN single point with band energies (8 atoms, 4×4×4 k-mesh, bands at 1 k-point): 4 s on 4 vCPUs (Intel Xeon).", "HSE06 single point (8 atoms, 4×4×4 k-mesh): 8 s on 16 vCPUs (AMD EPYC).", "HSE06 single point, 3 runs (cell with vacuum): from 23 s (24 atoms, 9 k-points) to 84 s (48 atoms, 6 k-points) on 16 vCPUs, summing to 2.3 min.", "Together these used 4.8 vCPU-hours.", "These runs were for 3 cuts of its faces together."]}}